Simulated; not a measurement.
{"material": "amorphous H₄₂C₂₃N₁₈Si₁₇ at 2.080 g/cm³", "nominal_atomic_percent": {"C": 23.0, "H": 42.0, "N": 18.0, "Si": 17.0}, "how_its_cells_were_made": "Learned potentials (NEPs) cooled 6 melts of about 141 atoms (starting temperature 3800 to 4000 K) at 8.2 to 35 K/ps, at the stated density. Of several coolings of each, the amorphous one of lowest energy was annealed by the learned potential PET-MAD. The amorphous ones were 6 from NEP89. VASP, in r²SCAN+rVV10 without spin, then relaxed each glass's atoms at 0 K. Springs hindered gas molecules from forming while it was hot. The density is an input. So fast a quench leaves far more dangling bonds than a real film has, and the composition may really crystallise or unmix.", "remarks": ["Some of these results are doubtful; see the notes after them."], "cell": "Number 4 of 6. One cell's values scatter about the glass's.", "atoms_in_the_cell": {"C": 32, "H": 59, "N": 25, "Si": 24}, "structure": {"method": "A learned potential's quench, last relaxed in r²SCAN+rVV10 by our DFT code.", "cubic_cell_side_angstrom": 10.543, "positions_angstrom": {"C": [[6.02, 0.91, 7.62], [0.47, 5.71, 6.06], [1.88, 2.7, 4.7], [6.89, 9.86, 0.53], [6.95, 4.85, 2.76], [7.83, 4.07, 6.46], [2.15, 9.4, 0.88], [10.47, 9.44, 7.6], [1.09, 7.81, 2.84], [1.92, 5.48, 6.4], [1.64, 8.15, 4.21], [4.92, 5.2, 6.61], [10.51, 5.58, 1.98], [1.0, 6.25, 2.87], [7.5, 2.62, 4.53], [6.92, 1.19, 8.56], [2.07, 8.09, 1.67], [8.96, 2.51, 4.4], [7.29, 2.59, 8.85], [4.83, 8.07, 9.2], [6.96, 3.26, 5.56], [5.47, 0.08, 4.77], [3.96, 9.0, 8.44], [7.64, 7.51, 0.44], [3.81, 10.3, 8.7], [2.26, 3.96, 9.38], [0.33, 8.3, 8.55], [10.22, 8.44, 2.73], [0.19, 5.7, 0.46], [2.85, 7.87, 4.68], [6.86, 8.44, 1.06], [3.47, 4.49, 9.24]], "H": [[2.08, 4.53, 6.89], [2.91, 3.06, 4.8], [4.42, 7.06, 9.23], [1.4, 9.42, 0.08], [4.35, 4.28, 6.75], [4.31, 5.99, 7.04], [3.63, 7.39, 4.08], [4.3, 0.16, 9.58], [5.06, 7.48, 6.43], [9.12, 6.87, 6.45], [8.38, 7.94, 10.3], [9.48, 5.16, 8.19], [0.06, 4.92, 5.43], [5.04, 5.39, 5.55], [5.49, 1.7, 7.1], [9.54, 7.9, 3.41], [6.81, 4.93, 3.84], [6.85, 2.14, 3.82], [0.89, 8.56, 4.89], [2.54, 9.83, 6.19], [9.8, 8.26, 1.73], [3.06, 8.04, 5.74], [9.28, 2.34, 3.38], [2.0, 5.88, 2.64], [3.51, 5.43, 8.7], [1.45, 4.48, 8.88], [0.12, 2.3, 6.97], [3.06, 7.86, 2.06], [10.5, 4.52, 2.26], [5.81, 8.89, 6.4], [1.91, 7.31, 0.93], [10.35, 8.39, 9.5], [5.41, 1.13, 5.06], [1.4, 8.31, 8.76], [3.44, 2.27, 7.54], [7.65, 5.65, 2.5], [10.44, 5.73, 6.97], [5.85, 10.07, 0.26], [5.89, 3.27, 5.67], [10.38, 6.67, 0.09], [9.51, 5.95, 2.22], [1.25, 5.62, 0.23], [3.46, 8.57, 7.57], [0.77, 5.93, 3.87], [7.44, 3.91, 2.55], [1.47, 3.09, 3.76], [5.81, 10.45, 7.35], [2.26, 6.26, 7.08], [0.56, 9.46, 6.71], [1.3, 3.15, 5.51], [3.11, 9.38, 0.36], [3.36, 4.09, 2.75], [0.09, 7.32, 8.14], [8.49, 4.71, 5.87], [5.01, 10.04, 5.57], [4.93, 8.36, 10.24], [9.47, 3.41, 4.76], [0.33, 6.65, 5.55], [2.54, 5.52, 5.5]], "N": [[1.44, 1.27, 8.85], [8.11, 1.84, 1.16], [0.18, 0.68, 1.85], [0.18, 0.29, 4.55], [8.14, 0.04, 3.11], [9.79, 4.24, 8.51], [5.59, 5.41, 0.25], [8.29, 10.32, 5.78], [8.16, 4.45, 0.18], [5.96, 7.91, 6.61], [8.64, 7.66, 6.05], [4.84, 6.73, 2.64], [7.09, 6.23, 8.59], [2.44, 0.3, 6.2], [9.41, 0.41, 9.77], [5.37, 1.06, 2.25], [0.05, 2.79, 0.15], [2.76, 1.8, 0.9], [2.8, 0.34, 3.29], [5.57, 2.73, 0.29], [4.2, 3.9, 2.23], [6.84, 8.32, 4.02], [9.82, 1.73, 7.12], [6.22, 3.64, 8.55], [7.71, 9.04, 8.33]], "Si": [[10.49, 0.53, 8.45], [7.17, 7.07, 5.22], [1.85, 0.84, 4.66], [6.5, 7.82, 8.33], [7.21, 9.94, 4.45], [1.98, 0.46, 1.75], [9.82, 4.29, 10.25], [7.08, 0.63, 1.84], [9.93, 10.25, 3.06], [7.77, 10.35, 9.47], [7.3, 2.93, 0.12], [8.72, 3.12, 7.76], [5.13, 4.05, 9.85], [4.43, 2.34, 1.51], [2.8, 0.95, 7.75], [8.75, 9.1, 6.93], [5.31, 5.27, 2.01], [7.17, 5.85, 10.36], [4.54, 10.34, 3.19], [9.72, 1.41, 0.65], [9.43, 1.02, 5.43], [6.57, 4.97, 7.48], [5.71, 8.13, 2.64], [1.7, 2.42, 10.18]]}}, "density": {"method": "It's an input.", "g_per_cm3": 2.08}, "pressure": {"method": "The static pressure at that density, in r²SCAN+rVV10 by our DFT code.", "known_error": "It was within 1.5 GPa of VASP's in 19 films. It depends on the quench, and isn't a prediction of a deposited film's stress.", "gpa": 2.4}, "thermal_conductivity": {"method": "Calculated by the harmonic theory of Allen and Feldman, in r²SCAN+rVV10 without spin, by our plane-wave PAW DFT code. That relaxed the cell's atoms again at its volume, to 0.003 eV/Å, and found its force constants by perturbation theory, at 500 eV and the k-point (¼, ¼, ¼). They were interpolated to 4×4×4 wavevectors, with the long-ranged forces of the Born charges. A mode's diffusivity sums its couplings to the others by the heat flux, and we gave that sum's delta function a Gaussian's standard deviation of 1.9 meV, which is four spacings of the lower half of the modes. The modes have Bose–Einstein statistics, and the structure is frozen at every temperature. Anharmonicity, the long free paths of sound waves, any electrons' heat and a film's interfaces are left out.", "known_error": "It failed its check, and can read far too low. For 17 films of silicon nitride, silicon and carbon at room temperature, it gave a median 0.7 of the measured value, and 0.4 to 1.0 for eight in ten. It told them apart no better than one constant does. Hydrogenated silicon came out at a third of the measured value, and a bulk diamond-like carbon at under a tenth. Three carbon films read 0.8 to 1.5 at room temperature, and 0.4 to 0.9 at 100 K.", "at_300_k_w_per_m_k": 0.837, "along_x_y_and_z_at_300_k_w_per_m_k": [0.838, 0.839, 0.834], "by_temperature_w_per_m_k": {"100 K": 0.358, "150 K": 0.54, "200 K": 0.671, "250 K": 0.766, "300 K": 0.837, "400 K": 0.932, "500 K": 0.989, "600 K": 1.03}}, "dielectric_response": {"method": "Perturbation theory in r²SCAN+rVV10 by our DFT code, on a shifted 2×2×2 mesh, with the ions' part from the harmonic modes at Γ. One soft mode can dominate that part in a cell.", "known_error": "These weren't checked against measurements, and defect levels in a quenched cell's gap can inflate them. In 16 cells the electronic constant was a median 7% above that of a method in VASP, and the static one 11%.", "electronic_dielectric_constant": 3.78, "static_dielectric_constant": 5.6, "mean_born_charges_e": {"C": -0.46, "H": 0.06, "N": -2.33, "Si": 2.9}}, "notes_on_the_results": {"remarks": ["The cells together hold free molecules, which a real film might lose: 2 C2H6, 3 CH4."]}, "run_times": ["r²SCAN+rVV10 relaxation, perturbation theory with a field and Allen–Feldman sums in our DFT code (140 atoms): 1,188 s on 16 vCPUs (Intel Xeon)."]}